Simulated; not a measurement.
{"property": "core-level binding energies and their shifts (XPS)", "surface": "bare Ta(110)", "species": "What this step leaves on the surface.", "step": "Dissociative adsorption, on bare Ta(110): Si₂H₆ dissociates at its bond to SiH₃", "equation": "Si₂H₆ → SiH₃* + SiH₃*", "notation": "A star marks what is bound to the surface. SiH₃ is silyl.", "molecules": ["Si₂H₆, disilane"], "structure_from": "r²SCAN+rVV10 in our DFT code relaxed it, after a search with a learned potential. In that functional the step's energy is -4.49 eV, where a negative one is downhill. That doesn't show that the step occurs, and the product may have lower forms.", "series": ["Core levels after a step on several surfaces: Si₂H₆ dissociates at its bond to SiH₃, changing the surface", "Core levels after a step on bare Ta(110): SiH₃L dissociates at its bond to L, changing the ligand L"], "slab": "The slab was cut from the bulk crystal, with 4 atomic layers. The lowest 2 are held at the bulk's places. Here its cell has 64 Ta, 2 Si and 6 H in all, on 1.23 nm², which makes 0.81 of the added species per nm².", "definition": "A binding energy is the energy that takes one electron out of that atom's core shell, with the other electrons relaxed and the nuclei held, as in the main line of an X-ray photoelectron spectrum (XPS). It counts from the Fermi level. For a shift from a gas, the clean face's work function is added. A shift is this line less the other, so that a positive one is a higher binding energy. Its initial-state part is the change in the depth of the shell's Kohn–Sham level without a hole, and its final-state part is the rest, which is negative where the hole is better screened. Satellites, multiplets and vibrations are left out.", "method": "Plane-wave PAW DFT in VASP 6.6.1, in r²SCAN, RPBE and PBEsol, all on that one structure, with a cutoff of 450 eV, real-space projectors, Gaussian smearing of 0.15 eV, a shifted 3×3 mesh, and the Coulomb kernel cut off across the vacuum. The PAW files are Ta_pv, Si_GW and H. Each energy is the difference of two self-consistent total energies, with and without the hole (ΔSCF). The hole is spherical and has no spin, and the rest of the core is frozen. The runs have no spin. The electron goes to the Fermi level. Our own classical correction, for a charge and its mirror image with the calculated dipole, takes out the repulsion of the hole's periodic images. Charges are Bader's, from critic2, and count the hole's own. They're only a rough guide to a shift, since a hole makes its atom's basin swell, and the border between two atoms of one element moves easily. So a species' gain of Bader electrons overstates what the hole draws from the slab, most of all where its atom is bonded to the surface. A bond here is a distance within about 0.4 Å of the sum of two covalent radii. For H that is 0.3 Å, so a line's fragment may be named without an H that bridges to the surface.", "scale": "The calculation gives only differences, so each functional is made to match one measured line of each element, which no shift depends on: Si 2p3/2 at 107.1 eV in SiH4 gas (our estimate from the 107.3 eV that Ozaki et al., 2016 give for Si 2p, which we take for the doublet's centre); Ta 4f7/2 at 21.6 eV from the Fermi level in tantalum (as given by the X-Ray Data Booklet).", "known_errors": "Our lab check was on faces of metals, clean and with atoms or small molecules. r²SCAN missed 19 measured shifts of the substrate's own top atoms by 0.07 eV on average, or 20% of their mean size (RPBE by 0.06 eV and PBEsol by 0.06 eV), and by 0.1 at most, and had the right sign in 15 of the 15 of 0.2 eV or more. It missed 34 binding energies by 0.20 eV on average, or 0.05% (RPBE by 0.26 eV and PBEsol by 0.27 eV), and by 0.7 at most. In a change of those from one species or surface to another it missed by 0.29 eV, or 23% of the changes' mean size. That met our own marks. It had no case like this one, with such a species on this sort of substrate, so these values' errors may be larger. On the molecules by which we chose the PAW files, r²SCAN's shifts differed on average from those of all-electron PySCF, whose whole core relaxes, by 0.18 eV for Si (7%; 6 molecules; 0.11 eV in the final-state part alone) and 0.19 eV for Ta (6%; 3 molecules; 0.07 eV in the final-state part alone). In tests on Al, Cu or Ru, a line moved by 0.02 eV on average and 0.07 at most with the holes twice as far apart, at the same coverage (6 holes, in PBEsol); by 0.01 eV on average and 0.02 at most with a finer k-mesh (6 holes, in PBEsol); by 0.04 eV on average and 0.14 at most with a cutoff of 600 eV and exact projectors (6 holes, in r²SCAN). At the top of a tall species the holes' distance moved one by 0.11 eV. No thicker slab of a metal was tested. No shift of a surface species from a free molecule was checked against measurements, and such a one also has the error of the face's vacuum level. The lines are for this coverage, and include the field of the species in the other cells. In three PBEsol tests outside metals, a quarter of the coverage moved a line by 0.14 to 0.37 eV, or 14 to 27% of the species' change to the vacuum level. A line also depends on its structure: bonds 0.02 Å shorter moved one molecule's Hf 4f by 0.22 eV.", "doubts_on_the_structure": ["Each line's atom is described by its bonds in the structure that was used."], "substrate": {"about": "Its own lines are of a hole in a supercell of 64 atoms of the bulk crystal, at the slab's calculated lattice. The scales' crystals have lattices of their own, so even a pure metal's line can differ a little from the one that sets its scale.", "binding_energy_eV": {"Ta 4f7/2": {"r²SCAN": 21.57, "RPBE": 21.57, "PBEsol": 21.57}}, "clean_face's_work_function_eV": {"r²SCAN": 4.89, "RPBE": 4.66, "PBEsol": 4.88}, "work_function_with_the_species_in_r²SCAN_eV": 4.71}, "lines": [{"line": "Si 2p3/2", "atom": "Si1", "which_is": "Si in SiH3, bonded to 3 H, and to 3 Ta of the surface", "atoms_like_it_with_itself": 2, "bond_lengths_ang": {"H": [1.49, 1.64, 1.67], "surface Ta": [2.57, 2.63, 2.66]}, "height_over_the_clean_face's_outermost_heavy_atom_ang": 2.0, "binding_energy_eV": {"r²SCAN": 99.42, "RPBE": 99.5, "PBEsol": 99.54}, "shifts": [{"from": "free Si2H6's Si bonded to 3 H and Si", "eV": {"r²SCAN": -2.27, "RPBE": -2.41, "PBEsol": -2.19}, "initial-state_part_in_r²SCAN_eV": 0.91, "final-state_part_in_r²SCAN_eV": -3.18}], "in_r²SCAN": {"bader_charge_without_and_with_the_hole_e": [1.11, 0.19], "species'_gain_of_bader_electrons_with_the_hole": 1.01, "correction_for_the_hole's_images_already_included_eV": 0.0}}, {"line": "Ta 4f7/2", "atom": "Ta2", "which_is": "surface Ta bonded to 10 Ta, and to 2 Si of the species", "atoms_like_it_with_itself": 1, "bond_lengths_ang": {"Ta": "2.82 to 3.32", "species Si": [2.57, 2.57]}, "height_over_the_clean_face's_outermost_heavy_atom_ang": 0.0, "binding_energy_eV": {"r²SCAN": 21.63, "RPBE": 21.62, "PBEsol": 21.61}, "shifts": [{"from": "the substrate's own line", "eV": {"r²SCAN": 0.06, "RPBE": 0.06, "PBEsol": 0.05}, "initial-state_part_in_r²SCAN_eV": 0.04, "final-state_part_in_r²SCAN_eV": 0.02}], "in_r²SCAN": {"bader_charge_without_and_with_the_hole_e": [0.27, -0.57], "correction_for_the_hole's_images_already_included_eV": 0.0}}, {"line": "Ta 4f7/2", "atom": "Ta3", "which_is": "surface Ta bonded to H and 10 Ta, and to Si of the species", "atoms_like_it_with_itself": 4, "bond_lengths_ang": {"H": [1.92], "Ta": "2.77 to 3.40", "species Si": [2.63]}, "height_over_the_clean_face's_outermost_heavy_atom_ang": 0.1, "binding_energy_eV": {"r²SCAN": 21.9, "RPBE": 21.88, "PBEsol": 21.87}, "shifts": [{"from": "the substrate's own line", "eV": {"r²SCAN": 0.33, "RPBE": 0.31, "PBEsol": 0.3}, "initial-state_part_in_r²SCAN_eV": 0.38, "final-state_part_in_r²SCAN_eV": -0.05}], "in_r²SCAN": {"bader_charge_without_and_with_the_hole_e": [0.25, -0.51], "range_of_the_like_atoms'_initial-state_shifts_from_this_one_eV": [0.0, 0.06], "correction_for_the_hole's_images_already_included_eV": 0.0}}], "agreement_of_the_functionals": {"shifts_whose_sign_they_agree_on": 2, "shifts_whose_sign_they_disagree_on": 0, "other_shifts_within_0.1_eV_of_zero_in_one_or_more": 1, "their_mean_span": "0.08 eV, or 10% of the shifts' mean size"}, "clean_face's_top_atoms'_binding_energies_in_r²SCAN_eV": ["Ta bonded to 10 Ta, 0.0 Å deep: 21.91", "Ta bonded to 14 Ta, 2.2 Å deep: 21.58"], "structure": {"about": "In Å, with z along the outward normal. The atoms with lines are numbered, and the rest of the species and the slab's nearest atoms follow.", "cell_ang": [[11.41, 0.0, 0.0], [-3.803, 10.757, 0.0], [0.0, 0.0, 21.0]], "atoms": ["Si1 0.00 0.00 0.00", "Ta2 -1.40 -0.92 -1.95", "Ta3 1.54 -1.03 -1.87", "Si -2.80 -1.84 0.00", "H -2.61 -1.77 1.47", "H -4.34 -1.19 0.01", "H -3.34 -3.39 0.03", "H 1.53 -0.65 0.01", "H -0.19 -0.07 1.47", "H 0.53 1.55 0.03", "Ta -4.34 -0.81 -1.87", "Ta 0.48 1.82 -1.88", "Ta -3.28 -3.66 -1.88", "Ta 4.30 -0.92 -1.93", "Ta 2.45 -3.67 -1.96", "Ta -2.36 -2.27 -4.22", "Ta -0.44 0.43 -4.22", "Ta 0.49 -2.28 -4.22", "Ta -0.41 -3.61 -1.95", "Ta -2.40 1.77 -1.95", "Ta 2.41 0.43 -4.20", "Ta 3.36 -2.27 -4.20", "Ta -3.30 0.45 -4.22", "Ta 3.35 1.78 -2.00", "Ta 5.25 -3.62 -1.99"]}, "run_times": ["the ground state of a slab in VASP, in PBEsol and then RPBE and then r²SCAN (72 atoms): 1,953 s on 16 vCPUs (Intel Xeon).", "a core hole of a slab in VASP, in PBEsol and then RPBE and then r²SCAN, 3 runs (72 atoms): 1,893 to 2,871 s each on 16 vCPUs (AMD EPYC, Intel Xeon)."]}